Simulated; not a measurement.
{"formula": "Mg2Nb2VO8", "space_group": "C2/c", "property": "band gap and magnetic moments under pressure", "method": {"name": "r²SCAN+U (U = 1 eV on V), from cells of slightly less and more volume with the shape and atoms relaxed, at 0 K", "program": "dft", "known_error": "In our tests of r²SCAN on nine mostly stiff crystals without moments, the gap's dE/d ln V was on average 1.0 eV from the measured one and its dE/dP 7 meV per GPa, though a soft crystal's error per GPa can be many times that, and those tests say nothing of a magnet's slopes."}, "notes": ["The remaining notes are on the crystal's structure and ground state.", "In our tests on oxides, the gap in r²SCAN with a U missed measured ones by 0.5 eV on average, and was about as often too wide as too narrow.", "r²SCAN+U can choose the wrong magnetic order, or give one to a crystal that really has none."], "caution": "Some of these results are doubtful; see the notes after them.", "values": {"gap_slope_with_pressure_meV_per_GPa": null, "gap_slope_with_log_volume_eV": null, "least_direct_gap_slope_with_log_volume_eV": null, "log_moment_slope_with_log_volume": 0.3, "hydrostatic_bulk_modulus_GPa": 149}, "structure": {"cell": {"a": 18.98, "b": 5.96, "c": 5.142, "beta": 90.92}, "sites": [["Mg", "8f", 0.229, 0.1406, 0.2526], ["Nb", "8f", 0.1162, 0.3319, 0.7522], ["V", "4e", 0, 0.1429, 0.25], ["O", "8f", 0.0597, 0.1251, 0.9087], ["O", "8f", 0.0711, 0.3891, 0.4151], ["O", "8f", 0.1876, 0.3965, 0.0412], ["O", "8f", 0.1908, 0.1453, 0.6133]], "relaxed_in": "r²SCAN+U (U = 1 eV on V)", "starting_structure": "a calculated one from the Materials Project"}, "ground_state": {"method": "r²SCAN+U", "program": "dft", "energy_above_hull_meV_per_atom": 10, "band_gap_eV": 1.22, "magnetic_order": "antiferromagnetic"}, "notes_on_the_results": {"notes": ["With 2% less and more volume (steps of 0.02 in ln V), and the shape and atoms relaxed, in the same magnetic order, the pressure changes by +3.10 and −2.85 GPa, which is a bulk modulus of 149 GPa. Each 1% of volume changes a by 0.41%, b by 0.28% and c by 0.31%, and the angles too.", "The r²SCAN+U gap changes by −81 meV when squeezed and by +90 meV when stretched. Those make no single slope. The squeezed side alone gives a dE/d ln V of 4.05 eV and the stretched side 4.48, and neither counts as a result.", "The least direct gap changes by −78 meV when squeezed and by +87 meV when stretched. Those make no single slope. The squeezed side alone gives a dE/d ln V of 3.91 eV and the stretched side 4.33, and neither counts as a result.", "The integral of the spin density's size, which is 0.22 μB per atom, changes by −0.62% when squeezed and by +0.59% when stretched, so d ln m/d ln V is 0.30."]}, "run_times": {"this_property": ["r²SCAN+U relaxation in a fixed cell, 7 runs (26 atoms, 128 k-points, spin-polarised): from 51 s (1 step) to 2.0 min (6 steps) on 16 vCPUs (AMD EPYC), summing to 11 min.", "r²SCAN+U single point with band energies, 3 runs (26 atoms, 128 k-points, spin-polarised): from 40 s (bands at 33 k-points) to 57 s (bands at 61 k-points) on 16 vCPUs (AMD EPYC), summing to 2.5 min.", "Together these used 3.5 vCPU-hours."]}}